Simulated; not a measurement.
{"material": "monolayer α-In₂Se₃ (octahedral In down) on 1T-TaSe₂", "family": "contacts to monolayer semiconductors", "design": {"channel": "octa-down-In2Se3", "contact": "1T-TaSe2", "face": null}, "system": "monolayer α-In₂Se₃ (octahedral In down) on 1T-TaSe₂", "channel": "α-In₂Se₃ (octahedral In down)", "contact": "1T-TaSe₂", "contact_structure": "1T", "contact_face": "(0001)", "method": "One unstrained sheet on a slab of the contact, relaxed in r²SCAN+rVV10 by our DFT code, with 0.1 eV of Gaussian smearing, from a structure that the learned potential PET-MAD had chosen and relaxed. The free sheet's HSE06 band edges, with spin–orbit shifts from r²SCAN in VASP, are placed by the electrostatic potential at the sheet's innermost atoms. The values are the cells' weighted mean.", "check_against_measurements": {"summary": "Against published spectra of 18 monolayers on clean conductors (such as those of Bruix et al.), hole barriers were 0.20 eV off (root mean square, and 0.64 at worst), and the change from one channel to another 0.13 eV off, while three monolayer transistors' electron barriers (Xing et al. and Liu et al.) were 0.16 to 0.63 eV under the calculated ones. The change from one contact to another is much less sure: in those spectra it was 0.23 eV off, no better than predicting no change (0.20), and in devices, mostly of thicker flakes that were calculated as one sheet, it was 0.34 eV off against 0.42, a gain that rests on one laboratory's series, with only 5 of 14 large calculated changes measured at half their size or more. One more measured contact gave no result, as its relaxation didn't settle. A later comparison, with one spectrum each of MoSSe, WSSe, PtTe₂, phosphorene, arsenene and PbI₂ (such as that of Sakano et al.), was worse: their hole barriers were 0.38 eV off (0.73 for phosphorene), and a change of channel 0.41 eV, against 0.73 for predicting none. Beyond those, only the dichalcogenides of Mo and W, PtSe₂, InSe and GaSe were compared. The other properties, the metallic compounds and most of the other contacts weren't.", "properties": {"electron barrier": {"bar": "missed, with an error of 0.23 eV in a change of contact in spectra, against 0.20 for predicting no change, though it met the bar in devices and, over all the spectra, for a change of channel", "least_change_taken_as_resolved": "0.45 eV"}, "hole barrier": {"bar": "missed, with an error of 0.23 eV in a change of contact in spectra, against 0.20 for predicting no change, though it met the bar in devices and, over all the spectra, for a change of channel", "least_change_taken_as_resolved": "0.45 eV"}}, "failed": {"a barrier's change between two contacts, against spectra": "an error in a change of 0.23 eV, against a bar of 0.40 and 0.20 for predicting no change, though it beat that against devices"}}, "limits": "This is an ideal, clean and static contact to an undoped sheet, unlike a metal that is evaporated straight onto one. The free sheet's edges are moved rigidly, which leaves out the contact's screening of the gap and the mixing of their states. Barriers read from transistors can be far lower. Only pure Fe, Co and Ni have spin, and no charge density wave is looked for, though a contact's free top layer can relax into one. The sheet can shift one thin slab's work function by up to about 0.3 eV.", "notes": ["its edges are moved with the potential at its middle, so once carriers enter a band that lies on one side, the barriers can be off by about 0.3 eV"], "definitions": "The electron barrier is the sheet's conduction edge less the Fermi level, and the hole barrier the Fermi level less its valence edge. The spacing is between the two facing planes of atoms. The work of separation parts the two without letting either relax.", "free_sheet": {"structure": "α", "lattice_A": [4.028, 4.028], "ionisation_energy_eV": 6.893, "electron_affinity_eV": 5.355}, "values": {"electron_barrier_eV": -0.115, "hole_barrier_eV": 1.653, "work_function_of_slab_underside_eV": 4.833, "vacuum_level_change_on_adding_sheet_eV": -0.856, "rigid_work_of_separation_J_per_m2": 0.276, "spacing_between_outer_planes_A": 3.367}, "cells": [{"contact_thickness": "2 layers", "contact_strains": [0.0006, 0.0006], "area_A2": 42.15, "weight": 1, "values": {"electron_barrier_eV": -0.115, "hole_barrier_eV": 1.653, "work_function_of_slab_underside_eV": 4.833, "vacuum_level_change_on_adding_sheet_eV": -0.856, "rigid_work_of_separation_J_per_m2": 0.276, "spacing_between_outer_planes_A": 3.367}, "largest_force_eV_per_A": 0.029, "structure_from_learned_potential": {"cell_A": [[0.0, 6.976, 0.0], [-6.042, -3.488, 0.0], [0.0, 0.0, 33.633]], "symbols": ["Se", "In", "Se", "In", "Se", "Se", "In", "Se", "In", "Se", "Se", "In", "Se", "In", "Se", "Se", "Se", "Se", "Se", "Ta", "Ta", "Ta", "Ta", "Se", "Se", "Se", "Se", "Se", "Se", "Se", "Se", "Ta", "Ta", "Ta", "Ta", "Se", "Se", "Se", "Se"], "positions_A": [[-9.952, 3.532, 26.633], [-9.953, 5.858, 25.396], [-9.951, 5.86, 22.88], [-7.947, 4.701, 21.204], [-9.954, 3.531, 19.884], [-5.925, 3.533, 26.633], [-5.926, 5.859, 25.395], [-5.924, 5.862, 22.88], [-3.902, 4.699, 21.209], [-5.924, 3.533, 19.918], [-7.938, 7.021, 26.633], [-7.94, 9.346, 25.395], [-7.938, 9.348, 22.879], [-5.927, 8.174, 21.205], [-7.942, 7.02, 19.88], [0.003, 3.491, 16.592], [-3.02, 1.747, 16.592], [-0.0, 0.003, 16.564], [-3.02, -1.742, 16.593], [-1.011, 1.749, 14.958], [-4.029, 0.002, 14.961], [-1.011, 5.232, 14.958], [-4.028, 3.491, 14.959], [-5.034, -1.745, 13.329], [-2.014, -0.001, 13.329], [-5.033, 1.742, 13.329], [-2.014, 3.487, 13.324], [0.0, 3.488, 10.26], [-3.021, 1.744, 10.26], [0.0, 0.0, 10.26], [-3.021, -1.744, 10.26], [-1.007, 1.744, 8.63], [-4.028, 0.0, 8.63], [-1.007, 5.232, 8.63], [-4.028, 3.488, 8.63], [-5.035, -1.744, 7.0], [-2.014, 0.0, 7.0], [-5.035, 1.744, 7.0], [-2.014, 3.488, 7.0]]}, "structure_after_dft": {"cell_A": [[0.0, 6.976, 0.0], [-6.042, -3.488, 0.0], [0.0, 0.0, 33.633]], "symbols": ["Se", "In", "Se", "In", "Se", "Se", "In", "Se", "In", "Se", "Se", "In", "Se", "In", "Se", "Se", "Se", "Se", "Se", "Ta", "Ta", "Ta", "Ta", "Se", "Se", "Se", "Se", "Se", "Se", "Se", "Se", "Ta", "Ta", "Ta", "Ta", "Se", "Se", "Se", "Se"], "positions_A": [[-9.957, 3.53, 26.656], [-9.948, 5.853, 25.421], [-9.956, 5.856, 22.902], [-7.956, 4.7, 21.231], [-9.952, 3.529, 19.893], [-5.925, 3.532, 26.642], [-5.928, 5.862, 25.416], [-5.927, 5.862, 22.899], [-3.897, 4.704, 21.248], [-5.925, 3.54, 19.945], [-7.94, 7.02, 26.657], [-7.946, 9.344, 25.422], [-7.935, 9.345, 22.903], [-5.926, 8.17, 21.221], [-7.945, 7.018, 19.892], [0.006, 3.491, 16.552], [-3.019, 1.747, 16.551], [-0.0, 0.001, 16.516], [-3.02, -1.74, 16.553], [-1.009, 1.754, 14.91], [-4.025, 0.004, 14.91], [-1.011, 5.228, 14.91], [-4.021, 3.493, 14.91], [-5.033, -1.74, 13.277], [-2.011, 0.003, 13.278], [-5.033, 1.747, 13.278], [-2.012, 3.491, 13.271], [0.0, 3.488, 10.29], [-3.021, 1.744, 10.29], [0.0, 0.0, 10.29], [-3.021, -1.744, 10.29], [-1.007, 1.744, 8.66], [-4.028, 0.0, 8.66], [-1.007, 5.232, 8.66], [-4.028, 3.488, 8.66], [-5.035, -1.744, 7.023], [-2.014, 0.0, 7.023], [-5.035, 1.744, 7.023], [-2.014, 3.488, 7.023]]}}], "notes_on_the_results": {"notes": ["the sheet is polar, so its ionisation energy and affinity are those of the side that faces the contact; on the free sheet's far side the vacuum level differs from that side's by −1.36 eV, in r²SCAN", "in the slab's own method the sheet's conduction edge lies at −0.25 eV from the Fermi level, so with 0.1 eV of smearing electrons enter that band and hold the Fermi level there; the electron barrier uses HSE06's edge with its spin–orbit shift, which lies at +0.13 eV from that one"]}, "run_times": ["starting structure from the learned potential PET-MAD (39 atoms): 21 s on 16 vCPUs (AMD EPYC).", "r²SCAN+rVV10 relaxation in our DFT code (39 atoms): 95 s on 16 vCPUs (AMD EPYC).", "r²SCAN+rVV10 single point in our DFT code (39 atoms): 409 s on 16 vCPUs (Intel Xeon).", "r²SCAN+rVV10 single points on the whole and its two parts in our DFT code (39 atoms): 87 s on 16 vCPUs (AMD EPYC)."]}